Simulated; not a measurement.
{"title": "First ligand exchange, on α-cristobalite SiO₂(101) with 4.9 single silanols per nm²: BMe₃ binds at O–H and loses Me as CH₄", "sort": "first ligand exchange", "process": "Steps of this sort occur in a precursor's half-cycle of atomic layer deposition. These molecules and this surface are one of many combinations that were calculated for comparison, and need not be a working process.", "equation": "O–H* + BMe₃ → O–BMe₂* + CH₄", "notation": "A star marks what is bound to the surface. Me is methyl.", "surface": "α-cristobalite SiO₂(101) with 4.9 single silanols per nm²", "molecules": ["BMe₃, trimethylborane", "CH₄, methane"], "series": [{"series": "on several surfaces: BMe₃ binds at X–H and loses Me as CH₄", "what_changes": "the surface", "here": "α-cristobalite SiO₂(101) with 4.9 single silanols per nm²"}, {"series": "on α-cristobalite SiO₂(101) with 4.9 single silanols per nm²: MMe₃ binds at O–H and loses Me as CH₄", "what_changes": "the central atom M", "here": "B"}, {"series": "on α-cristobalite SiO₂(101) with 4.9 single silanols per nm²: BL₃ binds at O–H and loses L as HL", "what_changes": "the ligand L", "here": "Me"}], "method": {"slab": "The slab was cut from the bulk crystal, with two sheets of tetrahedra. Its lowest layers are held at the bulk's places, and their cut bonds are capped with H. Its top was annealed with the learned potential PET-MAD-S 1.6, and r²SCAN+rVV10 then chose among several forms. The cell has r²SCAN+rVV10's own lattice constants. For this record DFT relaxed all but the 40 held atoms of the slab's 112 (Si₃₂H₁₆O₆₄), in a periodic cell of 12.86 by 12.86 Å at 99° (1.63 nm²) that is 25 Å high. Any DFT that went into making the slab beforehand, as for its lattice constants, was done in our DFT code, another plane-wave PAW code.", "dft": "Plane-wave PAW DFT in VASP 6.6.1, with a cutoff of 500 eV, the Γ point alone, Gaussian smearing of 0.01 eV and a dipole correction. Each gas is one molecule in a box, at the same cutoff. The PAW datasets are VASP's B_GW, C_GW_new, H_GW, O_GW_new and Si, whose projectors are applied in real space on slabs. Structures were converged on r²SCAN+rVV10's own forces, to 0.03 eV/Å unless a doubt says otherwise, by our optimiser, in which a learned potential only chooses the next point. Each energy is then a single point from a fresh start, with its total moment held at a whole number. Where a closed shell on a slab had orbitals that polarise easily, or a narrow gap, a start with opposed moments was tried too, and a triplet if that won, if the gap was narrow or, in r²SCAN+rVV10, if one atom had filled and empty levels close together. A molecule with a small gap was tried at other total moments. Other methods began from r²SCAN+rVV10's moments, and on a slab kept an open shell's total. The lowest state is given, and that search can miss a lower one. The values in HSE06-D3(BJ), rev-vdW-DF2 and RPBE are such single points on r²SCAN+rVV10's structures, and not those methods' own minima or saddles. RPBE has no dispersion term, so can put a state that dispersion binds, as it does a large adsorbed molecule, far too high. Short launches in RPBE start each run, seed its spins, and print the charges of r²SCAN+rVV10's orbitals, which they then hold still. Their energies and forces, of which VASP can warn, aren't used.", "search": "Paths were searched with the potential PET-MAD (PET-MAD-S 1.6, learned from r²SCAN without spin), with D3(BJ) added. From 8 choices of reacting atoms it relaxed 224 poses with the bonds half made, tried to climb from 32 of them to saddles, and drove the bonds from 20 other starts, and found 52 paths, repeats included. The choices were of these sorts: at an OH bonded to one Si, with that group's own hydrogen; at an OH bonded to one Si, with the proton of a neighbour, an OH bonded to one Si. A second learned potential made 161 further searches for saddles and relaxed 200 poses of the adsorbed gas. The path that is given began as the second potential's proposal. 5 of the lowest paths were then tried in DFT. The record gives one that runs downhill from the gas if there is one, and otherwise the lowest, preferring those without side reactions. Each saddle has a negative curvature in DFT, and was followed down on both sides. A lower path, or another reaction altogether, may exist. Any barrier between the gas and the path's start wasn't searched for in DFT.", "clusters": "A value “on a cluster” is the slab's in HSE06-D3(BJ), plus the named method's less HSE06-D3(BJ)'s on C3H13BOSi, which is cut from each structure around the reacting atoms, with H on its 3 cut bonds. A gas is its own cluster. Those runs are PySCF's, all-electron and scalar-relativistic (X2C), with density fitting and no counterpoise correction. The functionals are in x2c-TZVPPall with added diffuse functions, and the VV10 and rVV10 terms are evaluated on densities that were converged without them. CCSD(T) is on restricted Hartree–Fock orbitals in x2c-TZVPPall, with a frozen core, and without the empty natural orbitals that MP2 and HSE06 hardly fill. MP2 adds those orbitals and the step to x2c-QZVPPall with diffuse functions, without extrapolating. Whatever the cluster leaves out, such as most of a molecule's binding by dispersion, stays the hybrid's. As a test of the cut, the change from r²SCAN+rVV10 to HSE06-D3(BJ) in the barrier differs by 0.03 eV between cluster and slab, or 4% of that value. In six other cases, ωB97M-V's values on a cluster lay a mean 0.07 eV (6%) from its values on the whole slab in our DFT code, mostly binding more, and 0.19 eV (25%) for one adsorption.", "zero_point_terms": "They are harmonic, from the vibrations of 16 atoms at and around the reacting bonds, with all the others held. Each is for r²SCAN+rVV10's own states, and needn't suit a method whose value is between others. DFT's are from central differences of 0.03 Å, which soften the turning of an X–H, so that a free H₂'s or HF's reads up to about 200i cm⁻¹. "}, "known_errors": ["This sort of step missed our check against measurements. Against 4 measured apparent activation energies, of silanes with silica's OH and of water with Al–CH₃, with zero-point terms added, r²SCAN+rVV10 was off by 0.27 eV on average (31% of their mean size), and too low in 2. On the same structures the error was 0.26 eV (30%) in HSE06-D3(BJ), 0.28 eV (33%) in rev-vdW-DF2, 0.48 eV (56%) in RPBE. Of 5 differences over 0.3 eV between those cases, r²SCAN+rVV10 had the right sign in 3, and was off by 0.45 eV (55%) on average. One reference was measured in supercritical CO₂, and one is our slope through two measured rates. No barrier of a metal precursor, or on a nitride, was checked. As a rough test of energies, one molecule's ligand exchanges in r²SCAN+rVV10 released this share of a whole cycle's measured heat, which includes the film's condensation: 72% for Al₂O₃. These checks, and any counts of repeated searches, are from calculations in our DFT code, another code. On our DFT code's structures for 81 cases, VASP's barriers and energies differed from that code's by a mean 0.016 eV in r²SCAN+rVV10 (1.4% of their mean size), by 0.009 eV or less in HSE06-D3(BJ) and RPBE (under 1%), and by 0.031 eV in rev-vdW-DF2 (3%). In the 38 quickest of 64 cases that were repeated whole, r²SCAN+rVV10's values differed by a median 0.013 eV (1%). But three of those searches ended with another path or site, and had values up to fourfold, or 1.5 eV, apart.", "In 97 random steps of this kind, searched with one potential, a second search with twice the tries found a path more than 0.1 eV lower, or one with no barrier, in 16, where barriers averaged 0.9 eV. Three slower ones hadn't ended, and neither search can find a mechanism that wasn't among its routes.", "In our DFT code, a finer k-mesh moved barriers and reaction energies by under 0.01 eV on average (under 1%), and by 0.17 eV at most.", "Energies are electronic ones, extrapolated to no smearing, with no zero-point, thermal or entropy terms and no spin–orbit coupling. They hold for this slab and coverage, and the slab's size wasn't varied for this case."], "reacting_bonds": {"site_and_mechanism": "at an OH bonded to one Si, with that group's own hydrogen", "bonds_to_form": ["H102–C118", "B113–O98"], "bonds_to_break": ["O98–H102", "B113–C118"]}, "outcome": "One saddle was found on the path.", "values": [{"quantity": "barrier", "definition": "The energy of the saddle less that of the path's start.", "eV": {"r²SCAN+rVV10": 0.94, "CCSD(T) on a cluster": 1.1, "HSE06-D3(BJ)": 0.95, "rev-vdW-DF2": 0.88, "RPBE": 1.07, "ωB97M-V on a cluster": 1.08}, "agreement": "The slab's 3 methods with dispersion span 0.07 eV, or 7% of r²SCAN+rVV10's value.", "zero_point_term_to_add_eV": {"r²SCAN+rVV10": -0.06}}, {"quantity": "saddle's energy from the gas", "definition": "The energy of the saddle less that of the reactants apart. It's negative where the saddle lies below the gas's level.", "eV": {"r²SCAN+rVV10": 0.54, "CCSD(T) on a cluster": 0.68, "HSE06-D3(BJ)": 0.55, "rev-vdW-DF2": 0.52, "RPBE": 1.3, "ωB97M-V on a cluster": 0.65}, "agreement": "The slab's 3 methods with dispersion agree on the sign, and span 0.03 eV, or 6% of r²SCAN+rVV10's value. RPBE, without dispersion, has the same sign as r²SCAN+rVV10.", "zero_point_term_to_add_eV": {"r²SCAN+rVV10": -0.02}}, {"quantity": "reverse barrier", "definition": "The energy of the saddle less that of the path's end.", "eV": {"r²SCAN+rVV10": 2.23, "CCSD(T) on a cluster": 2.43, "HSE06-D3(BJ)": 2.23, "rev-vdW-DF2": 2.13, "RPBE": 2.33, "ωB97M-V on a cluster": 2.38}, "agreement": "The slab's 3 methods with dispersion span 0.10 eV, or 4% of r²SCAN+rVV10's value.", "zero_point_term_to_add_eV": {"r²SCAN+rVV10": -0.07}}, {"quantity": "largest rise", "definition": "Each method's own largest rise from one state to a later one, between the reactants and the products, among the states that it calculated. In r²SCAN+rVV10 it's from the path's start to the saddle.", "eV": {"r²SCAN+rVV10": 0.94, "CCSD(T) on a cluster": 1.1, "HSE06-D3(BJ)": 0.95, "rev-vdW-DF2": 0.88, "RPBE": 1.3, "ωB97M-V on a cluster": 1.08}, "agreement": "The slab's 3 methods with dispersion span 0.07 eV, or 7% of r²SCAN+rVV10's value.", "zero_point_term_to_add_eV": {"r²SCAN+rVV10": -0.06}}, {"quantity": "adsorption energy", "definition": "The energy of the path's start less that of the reactants apart. It's negative where the gas binds, before it reacts. Only places near the reacting sites were searched.", "eV": {"r²SCAN+rVV10": -0.4, "CCSD(T) on a cluster": -0.42, "HSE06-D3(BJ)": -0.4, "rev-vdW-DF2": -0.36, "RPBE": 0.24, "ωB97M-V on a cluster": -0.42}, "agreement": "The slab's 3 methods with dispersion agree on the sign, and span 0.04 eV, or 10% of r²SCAN+rVV10's value. RPBE, without dispersion, has the opposite sign to r²SCAN+rVV10.", "zero_point_term_to_add_eV": {"r²SCAN+rVV10": 0.04}}, {"quantity": "reaction energy", "definition": "The energy of the products apart less that of the reactants apart. It's negative where the step releases energy. The surface after was relaxed from this path's end, and may not be in its lowest form.", "eV": {"r²SCAN+rVV10": -1.53, "CCSD(T) on a cluster": -1.61, "HSE06-D3(BJ)": -1.54, "rev-vdW-DF2": -1.49, "RPBE": -1.17, "ωB97M-V on a cluster": -1.58}, "agreement": "The slab's 3 methods with dispersion agree on the sign, and span 0.05 eV, or 3% of r²SCAN+rVV10's value. RPBE, without dispersion, has the same sign as r²SCAN+rVV10.", "zero_point_term_to_add_eV": {"r²SCAN+rVV10": 0.0}}, {"quantity": "reaction energy before anything leaves", "definition": "The energy of the path's end less that of the reactants apart.", "eV": {"r²SCAN+rVV10": -1.69, "CCSD(T) on a cluster": -1.75, "HSE06-D3(BJ)": -1.68, "rev-vdW-DF2": -1.62, "RPBE": -1.03, "ωB97M-V on a cluster": -1.73}, "agreement": "The slab's 3 methods with dispersion agree on the sign, and span 0.07 eV, or 4% of r²SCAN+rVV10's value. RPBE, without dispersion, has the same sign as r²SCAN+rVV10.", "zero_point_term_to_add_eV": {"r²SCAN+rVV10": 0.04}}, {"quantity": "desorption energy of what leaves", "definition": "The energy of the products apart less that of the path's end. It includes the surface's relaxation afterwards, and no barrier to it was searched for.", "eV": {"r²SCAN+rVV10": 0.16, "CCSD(T) on a cluster": 0.15, "HSE06-D3(BJ)": 0.14, "rev-vdW-DF2": 0.13, "RPBE": -0.15, "ωB97M-V on a cluster": 0.14}, "agreement": "The slab's 3 methods with dispersion agree on the sign, and span 0.03 eV, or 19% of r²SCAN+rVV10's value. RPBE, without dispersion, has the opposite sign to r²SCAN+rVV10.", "zero_point_term_to_add_eV": {"r²SCAN+rVV10": -0.05}}], "rate_constants": {"about": "log₁₀ of rates in s⁻¹ over one saddle at one site, by harmonic transition-state theory. Each takes its method's energies, and r²SCAN+rVV10's quantum vibrations of the atoms that the zero-point terms cover, with those under 50 cm⁻¹ raised to that. The spread is that of the methods with dispersion. It isn't the whole error, since tunnelling, other paths, anharmonic motion and the other atoms' entropy are left out. None is given where a barrier is too low for the theory, or from a molecule that the method binds by under 3kT. They haven't been checked against measurements, and aren't rates of growth or etching.", "tables": [{"of": "From the gas over the saddle. It's for a free site and an ideal gas at 1 Torr, and holds while adsorbed molecules mostly desorb again. None is given where they would mostly fill the site.", "rates": [{"celsius": 100, "log10_per_second": {"r²SCAN+rVV10": -7.0, "CCSD(T) on a cluster": -8.9, "HSE06-D3(BJ)": -7.2, "rev-vdW-DF2": -6.7, "RPBE": -17.4, "ωB97M-V on a cluster": -8.6}, "spread_in_decades": 2.2}, {"celsius": 200, "log10_per_second": {"r²SCAN+rVV10": -5.5, "CCSD(T) on a cluster": -7.0, "HSE06-D3(BJ)": -5.7, "rev-vdW-DF2": -5.3, "RPBE": -13.7, "ωB97M-V on a cluster": -6.8}, "spread_in_decades": 1.7}, {"celsius": 300, "log10_per_second": {"r²SCAN+rVV10": -4.5, "CCSD(T) on a cluster": -5.8, "HSE06-D3(BJ)": -4.6, "rev-vdW-DF2": -4.3, "RPBE": -11.3, "ωB97M-V on a cluster": -5.6}, "spread_in_decades": 1.5}, {"celsius": 400, "log10_per_second": {"r²SCAN+rVV10": -3.8, "CCSD(T) on a cluster": -4.8, "HSE06-D3(BJ)": -3.9, "rev-vdW-DF2": -3.6, "RPBE": -9.6, "ωB97M-V on a cluster": -4.7}, "spread_in_decades": 1.2}]}, {"of": "From the path's start over the saddle. The molecule can desorb instead, so this doesn't rank gases by how readily they react.", "rates": [{"celsius": 100, "log10_per_second": {"r²SCAN+rVV10": -0.4, "CCSD(T) on a cluster": -2.6, "HSE06-D3(BJ)": -0.5, "rev-vdW-DF2": 0.4, "RPBE": null, "ωB97M-V on a cluster": -2.3}, "spread_in_decades": 3.0}, {"celsius": 200, "log10_per_second": {"r²SCAN+rVV10": 2.0, "CCSD(T) on a cluster": 0.3, "HSE06-D3(BJ)": 1.9, "rev-vdW-DF2": 2.7, "RPBE": null, "ωB97M-V on a cluster": 0.5}, "spread_in_decades": 2.4}, {"celsius": 300, "log10_per_second": {"r²SCAN+rVV10": 3.6, "CCSD(T) on a cluster": 2.2, "HSE06-D3(BJ)": 3.5, "rev-vdW-DF2": 4.2, "RPBE": null, "ωB97M-V on a cluster": 2.4}, "spread_in_decades": 2.0}, {"celsius": 400, "log10_per_second": {"r²SCAN+rVV10": 4.7, "CCSD(T) on a cluster": 3.5, "HSE06-D3(BJ)": 4.7, "rev-vdW-DF2": 5.2, "RPBE": null, "ωB97M-V on a cluster": 3.7}, "spread_in_decades": 1.7}]}, {"of": "Backwards from the path's end over the saddle. The molecule can desorb instead, so this doesn't rank gases by how readily they react.", "rates": [{"celsius": 100, "log10_per_second": {"r²SCAN+rVV10": -18.4, "CCSD(T) on a cluster": -21.1, "HSE06-D3(BJ)": null, "rev-vdW-DF2": null, "RPBE": null, "ωB97M-V on a cluster": null}}]}]}, "notes": ["A separate search over sites and conformers found no product of this equation alone that lies more than 0.05 eV below this path's.", "HSE06-D3(BJ)'s exact exchange is on VASP's coarser grid (PRECFOCK = Fast). "], "states": {"about": "All of these are r²SCAN+rVV10's, unless a key names another method. An atom's number is its place in the cell, and a bonded neighbour is any atom within about 1.3 times the sum of the covalent radii, which at a saddle can be a mere contact. Energies count from the surface before the step, with any arriving gas far away. An imaginary wavenumber is from DFT's curvature along a direction that the optimiser's model gave, so its size is roughly a lower limit. Stiff vibrations are the harmonic ones above 1300 cm⁻¹, of the atoms around the reacting bonds alone. A slab's gap and edges are those of the whole thin slab at its k-points, surface states and underside included, so they aren't the material's own. Where a molecule has no bound empty level, its LUMO is a state of its box. The dipole is the whole cell's, and is positive where its positive end is on top. Bader's charges are from VASP's smooth valence density, in basins that critic2 found, and in tests lay up to 0.23 e from those of our DFT code (about 6% of Si's, and 10% of H's). ", "in_order": [{"state": "the surface before the step", "is": "a minimum", "lengths_Å": {"O98–H102": 0.97}, "stiff_vibrations_per_cm": [3705], "bonded_neighbours_Å": {"O98": "H102 0.97, Si74 1.63", "H102": "O98 0.97"}, "bader_charges_e": {"O98": -1.49, "H102": 0.69}, "gap_eV": {"r²SCAN+rVV10": 6.71, "HSE06-D3(BJ)": 7.75}, "band_edges_from_the_vacuum_eV": {"r²SCAN+rVV10": {"highest_filled": -8.31, "lowest_empty": -1.59}, "HSE06-D3(BJ)": {"highest_filled": -9.19, "lowest_empty": -1.44}}, "dipole_e_Å": -0.1}, {"state": "the arriving gas", "is": "a molecule of BC₃H₉", "lengths_Å": {"B113–C118": 1.57}, "bonded_neighbours_Å": {"B113": "C122 1.57, C118 1.57, C114 1.57", "C118": "H120 1.09, H121 1.10, H119 1.10, B113 1.57"}, "bader_charges_e": {"B113": 2.0, "C118": -0.59}, "homo_lumo_gap_eV": {"r²SCAN+rVV10": 6.68, "HSE06-D3(BJ)": 7.56}}, {"state": "the path's start", "is": "a minimum", "energy_eV": -0.4, "lengths_Å": {"H102–C118": 2.69, "B113–O98": 2.53, "O98–H102": 0.97, "B113–C118": 1.57}, "bonded_neighbours_Å": {"O98": "H102 0.97, Si74 1.64", "H102": "O98 0.97", "B113": "C122 1.57, C114 1.57, C118 1.57", "C118": "H120 1.10, H121 1.10, H119 1.10, B113 1.57"}, "bader_charges_e": {"O98": -1.48, "H102": 0.68, "B113": 2.0, "C118": -0.61, "sum over the atoms from the gas": -0.01}, "gap_eV": {"r²SCAN+rVV10": 5.74, "HSE06-D3(BJ)": 6.62}, "dipole_e_Å": -0.11}, {"state": "the saddle", "is": "a saddle", "energy_eV": 0.54, "lengths_Å": {"H102–C118": 1.39, "B113–O98": 1.74, "O98–H102": 1.22, "B113–C118": 1.76}, "angles_deg": {"O98–H102–C118": 156, "B113–C118–H102": 54, "H102–O98–B113": 56, "C118–B113–O98": 94}, "imaginary_wavenumber_per_cm": 1164, "bonded_neighbours_Å": {"O98": "H102 1.22, Si74 1.63, B113 1.74", "H102": "O98 1.22, C118 1.39, B113 1.47", "B113": "H102 1.47, C122 1.58, C114 1.58, C118 1.76, O98 1.74", "C118": "H119 1.09, H121 1.09, H120 1.09, H102 1.39, B113 1.76"}, "bader_charges_e": {"O98": -1.49, "H102": 0.47, "B113": 2.01, "C118": -0.67}, "gap_eV": {"r²SCAN+rVV10": 6.01, "HSE06-D3(BJ)": 6.88}, "dipole_e_Å": 0.04}, {"state": "the path's end", "is": "a minimum", "energy_eV": -1.69, "lengths_Å": {"H102–C118": 1.09, "B113–O98": 1.38, "O98–H102": 3.06, "B113–C118": 3.32}, "bonded_neighbours_Å": {"O98": "B113 1.38, Si74 1.63", "H102": "C118 1.09", "B113": "O98 1.38, C122 1.57, C114 1.57", "C118": "H120 1.09, H119 1.09, H121 1.09, H102 1.09"}, "bader_charges_e": {"O98": -1.62, "H102": 0.02, "B113": 2.12, "C118": 0.07}, "gap_eV": {"r²SCAN+rVV10": 5.99, "HSE06-D3(BJ)": 6.92}, "dipole_e_Å": 0.02}, {"state": "the surface after the step", "is": "a minimum", "lengths_Å": {"B113–O98": 1.38}, "bonded_neighbours_Å": {"O98": "B113 1.38, Si74 1.63", "B113": "O98 1.38, C122 1.57, C114 1.57"}, "bader_charges_e": {"O98": -1.62, "B113": 2.12}, "gap_eV": {"r²SCAN+rVV10": 5.98, "HSE06-D3(BJ)": 6.9}, "band_edges_from_the_vacuum_eV": {"r²SCAN+rVV10": {"highest_filled": -7.44, "lowest_empty": -1.46}, "HSE06-D3(BJ)": {"highest_filled": -8.19, "lowest_empty": -1.29}}, "dipole_e_Å": 0.01}, {"state": "the leaving gas", "is": "a molecule of CH₄", "lengths_Å": {"H102–C118": 1.09}, "bonded_neighbours_Å": {"H102": "C118 1.09", "C118": "H119 1.09, H120 1.09, H102 1.09, H121 1.09"}, "bader_charges_e": {"H102": 0.0, "C118": 0.0}, "homo_lumo_gap_eV": {"r²SCAN+rVV10": 9.68, "HSE06-D3(BJ)": 10.15}}]}, "structures": {"about": "Positions in Å of the reacting groups and the atoms that hold them, with the vacuum along +z. The slab is periodic in its plane, so two bonded atoms may be printed a cell apart. The minima and saddles are r²SCAN+rVV10's.", "the path's start": "Si74 1.22 10.65 12.36; O98 1.48 11.36 13.81; H102 2.39 11.32 14.14; B113 0.40 10.64 15.98; C114 -0.48 11.94 16.08; H115 -1.16 11.82 16.94; H116 -1.13 12.07 15.21; H117 0.08 12.86 16.26; C118 1.82 10.59 16.67; H119 1.66 10.38 17.74; H120 2.47 9.78 16.30; H121 2.37 11.53 16.64; C122 -0.25 9.30 15.48; H123 -0.62 8.77 16.37; H124 0.45 8.61 15.00; H125 -1.12 9.43 14.83", "the saddle": "Si74 1.16 10.62 12.39; O98 1.26 11.33 13.85; H102 2.00 10.91 14.73; B113 0.70 10.74 15.39; C114 0.08 11.99 16.12; H115 -0.28 11.72 17.12; H116 -0.79 12.35 15.56; H117 0.77 12.83 16.25; C118 2.32 10.38 15.97; H119 1.91 10.11 16.95; H120 2.82 9.49 15.59; H121 3.05 11.17 16.16; C122 -0.13 9.41 15.22; H123 -0.35 8.99 16.21; H124 0.37 8.63 14.65; H125 -1.10 9.60 14.74", "the path's end": "Si74 1.16 10.60 12.36; O98 1.26 11.30 13.82; H102 2.85 9.15 15.30; B113 0.71 11.02 15.06; C114 1.02 12.05 16.20; H115 0.95 11.63 17.21; H116 0.28 12.86 16.15; H117 2.02 12.50 16.09; C118 3.21 9.24 16.32; H119 2.37 9.33 17.01; H120 3.79 8.35 16.57; H121 3.85 10.13 16.41; C122 -0.24 9.78 15.24; H123 -0.23 9.40 16.27; H124 -0.05 8.96 14.55; H125 -1.27 10.11 15.05"}, "run_times": ["search for the step's paths with the learned potential PET-MAD and D3(BJ) (125 atoms): 2,937 s on 16 vCPUs (Intel Xeon).", "first guesses at the step's saddles with the learned potential PET-MAD and D3(BJ) (125 atoms): 500 s on 16 vCPUs (AMD EPYC).", "searches for saddles and their ends with a learned potential, and not DFT, 3 runs (125 atoms): 33 to 172 s each on one shared H100.", "relaxations with a learned potential, and not DFT, 2 runs (120 to 125 atoms): 28 to 37 s each on one shared H100.", "checks of the proposed structures with the learned potential PET-MAD and D3(BJ), 2 runs (125 atoms): 62 to 338 s each on 8 vCPUs (AMD EPYC).", "search for the lowest product with the learned potential PET-MAD and D3(BJ) (125 atoms): 473 s on 16 vCPUs (Intel Xeon).", "single points of a molecule or a capped cluster in HSE06-D3(BJ), ωB97M-V, r²SCAN+rVV10, in a triple-zeta basis, in PySCF, 7 runs (5 to 19 atoms): 11 to 95 s each on 8 vCPUs (AMD EPYC, Intel Xeon).", "CCSD(T) of a molecule or a capped cluster in a triple-zeta basis, with MP2 in a quadruple-zeta one, in PySCF, 7 runs (5 to 19 atoms): 8 to 191 s each on 8 vCPUs (AMD EPYC, Intel Xeon)."]}